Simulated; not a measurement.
{"formula": "Sc2Si2O7", "space_group": "Fd-3m", "property": "core-level shift in X-ray photoemission", "of": {"line": "O 1s", "reference": "IrO₂, in space group 136"}, "method": {"name": "r²SCAN without spin–orbit coupling, with a core electron taken out of one atom in a supercell of 88 atoms, and the valence electrons relaxed (ΔSCF). Our own script subtracts the reference crystal's result", "program": "VASP 6.6.1, with our DFT code and pydefect 0.10.1 for a charged supercell's images", "known_error": "In our tests on 16 lines of oxides with a gap, 11 shifts were 0.4 to 1.5 eV above the measured ones, by 1.1 on average, and the others, which were Ti's and those of the narrow-gap Bi₂O₂Se, were up to 0.8 below them."}, "notes": ["The hole leaves the supercell charged. The screening part includes a correction of +0.53 eV for its periodic images, with the electrons' permittivity of 4.1 that our DFT code gives in r²SCAN.", "Counted from the valence band's top, as the known error's measurements of such crystals are too, a shift tells as much of that top as of the atom's charge. Counted from the Fermi level, as most spectra are, the line would lie higher by up to that top's real distance from the conduction band. The top is r²SCAN's, whose error differs between kinds of state, so a small shift between two crystals with unlike tops may be the functional's.", "The sites of O are numbered as the structure lists them, and a value without a site is the mean over its atoms.", "A positive shift is a higher binding energy than the reference's. The initial-state part is from the level's depth in the ground state, and the screening part is positive where the hole is screened less well than in the reference. Satellites, vibrations and surfaces are left out.", "The level's depth is from the crystal's own cell, and the screening part from two runs of the supercell with the same settings, with the hole and without. There the hole's atom is a species of its own, and the others may have softer PAW files.", "The reference was calculated at its measured structure.", "The remaining notes are on the crystal's structure and ground state.", "The measured crystal that matches it was made under high pressure, and may be only metastable at normal pressure.", "A real form can lie above another if it is made at high pressure or temperature. DFT can also misrank two forms, as r²SCAN puts rutile above anatase, and hcp Co above bcc.", "The gap in r²SCAN is typically 20 to 30% too narrow, by our tests."], "caution": "The crystal's structure or ground state is in some doubt; see the notes after the results.", "structure": {"origin_choice": 2, "cell": {"a": 9.286}, "sites": [["Sc", "16c", 0, 0, 0], ["Si", "16d", 0.5, 0.5, 0.5], ["O", "8a", 0.125, 0.125, 0.125], ["O", "48f", 0.4261, 0.125, 0.125]], "relaxed_in": "r²SCAN", "starting_structure": "a measured one from the Crystallography Open Database"}, "values": {"binding_energy_from_the_valence_band_top_eV": 528.82, "binding_energy_shift_eV": -1.18, "initial_state_part_eV": -3.34, "screening_part_eV": 2.15, "binding_energy_from_the_valence_band_top_by_site_eV": {"O1": 529.07, "O2": 528.77}, "binding_energy_shift_by_site_eV": {"O1": -0.93, "O2": -1.23}, "initial_state_part_by_site_eV": {"O1": -2.78, "O2": -3.43}, "screening_part_by_site_eV": {"O1": 1.86, "O2": 2.2}, "counted_from": "the valence band's top", "reference_counted_from": "the Fermi level"}, "ground_state": {"method": "r²SCAN", "program": "our DFT code", "energy_above_hull_meV_per_atom": 68, "magnetic_order": "none"}, "notes_on_the_results": {"notes": ["The remaining notes are on the crystal's structure and ground state.", "The crystal lies 68 meV per atom above another structure of this formula, a measured one (COD 1528085) in space group C2/m."]}, "run_times": {"this_property": ["Our DFT code, r²SCAN DFPT permittivity and Born charges with their ground state (22 atoms, 4×4×4 k-mesh, further k-points of its own for the field's response): 10 s on 16 vCPUs (AMD EPYC).", "pydefect, image-charge correction: 2 s on 4 vCPUs (Intel Xeon).", "Its runs, timed or not, include those on its reference."]}}